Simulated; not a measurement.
{"step": "CH3NCH2CHN(CH2)CH3* → CH3N(CH2)CHCHNCH3* + H*", "face": "CoSi(100)", "about": "Part of a network of reactions for the thermal atomic layer deposition of CoSi on itself. The slab was cut from the crystal at rev-vdW-DF2's lattice (a = 4.419 Å), and is 7.5 Å thick, with its lowest 50% of atoms held and Co and Si outermost. In rev-vdW-DF2 it had the lowest surface energy, by only 1 to 3%, of 29 endings of 6 low-index faces that aren't polar, each in its smallest cell, at chemical potentials midway between those of the film's equilibria with its two neighbouring solids. In rev-vdW-DF2's tests of this slab with Cl, CO and an adatom, a finer k-mesh than the energies' moved an energy of adsorption by up to 0.008 eV (0.5%), a wider cell (where the site was the same) by 0.005 eV (0.3%), and more held layers by 0.01 eV (0.7%), where the percentages are of those energies' mean size. The clean slab has no moment in rev-vdW-DF2, but r²SCAN+rVV10 has a magnetic state that is 20 meV an atom lower, which isn't used.", "method": "Plane-wave PAW DFT in our DFT code. rev-vdW-DF2 made the structures and vibrations, from starts that learned potentials proposed, and r²SCAN+rVV10, optB88-vdW and RPBE are single points on those structures. optB88-vdW is close kin to rev-vdW-DF2, so their agreement shows little, and RPBE has no dispersion, so it binds large fragments too weakly. A star marks what is adsorbed. Each fragment is alone in its cell on a clean face, where a film that grows is crowded and rough. Energies are electronic, with no zero-point energy unless they say so. The slab is Co48Si48, with its lowest 48 atoms held, in a cell of 1.17 nm² by 25 Å, with a dipole correction. Its k-mesh is 2×2 shifted for structures and 3×3 for energies, which are extrapolated from a Gaussian smearing of 0.2 eV. Each energy had a search for lower electronic states. rev-vdW-DF2's also tested for a magnet, and the other methods have spin only where it found one. Wavenumbers are with the slab held still, so by the reduced mass the stretch of a bond to one of its atoms is too low, by up to about half where that atom is much the lighter. Reactants and products are each at their lowest found, and apart, from runs that aren't among those timed here. Atoms count as bonded within 1.22 times the sum of their covalent radii plus 0.1 Å, and hollows of different stacking aren't told apart.", "search": "The learned potential PET-MAD began 18 scans and 40 guesses with the bonds half made, and refined the lowest, which it also tried at 24 other places. Another learned potential climbed from 32 copies of the lowest tops. DFT tried 2 of the lowest paths, and a lower one may exist. Moves between sites and conformers are taken to be faster than the step. One calculator jumped between all these structures, which is the likely cause of any warning on its trajectory's energy.", "known_errors": ["Against 15 barriers of small molecules on Ru, Rh, Ir and NiAl, derived from measurements (three are those of functionals that match molecular beams, one of them RPBE), the mean absolute error was 0.41 eV (46% of the mean size) in rev-vdW-DF2, 0.50 (55%) in r²SCAN+rVV10, 0.35 (39%) in optB88-vdW and 0.16 (18%) in RPBE. On average rev-vdW-DF2 put the 7 from the gas 0.56 eV (77%) too low, the 5 splittings on the surface 0.29 eV (31%) too low and the 3 recombinations 0.28 eV (22%) too high. In rev-vdW-DF2, 29 differences between them of over 0.2 eV (0.87 on average) were 58% off, and 86% had the right sign. So rev-vdW-DF2 missed our pass mark (0.2 eV and 25%, with differences under 50% off and 85% right in sign). RPBE met it. Trends between faces are barely tested. No measured case had a halogen, a precursor or a large ligand, or was on Mo or a silicide.", "A random 162 steps were searched again on PET-MAD alone, about three times as hard and from another seed. In rev-vdW-DF2 its top was over 0.1 eV lower (about 14% of a typical barrier) in 24, and that much higher in 11. Only 10 of the lower ones were converged saddles that lead to the products, and those were at most 0.5 eV lower.", "As a test of the program alone, VASP made r²SCAN+rVV10 single points on the same structures for 1099 steps of smaller fragments without spin. Its barriers differed from our DFT code's by a mean 0.004 eV (0.6% of their mean size), and by at most 0.03."], "outcome": "The top is a saddle that was converged on DFT's forces, with a negative curvature along its mode. DFT relaxations from its two sides gave the structures before and after it. Those could stop at 0.05 eV/Å, so either may be a shelf and no true minimum.", "top_above_the_reactants_eV": {"rev-vdW-DF2": 1.04, "r²SCAN+rVV10": 1.14, "optB88-vdW": 1.12, "RPBE": 1.18, "range": "0.14 eV, 12% of their mean size (0.10 eV without RPBE)"}, "reaction_energy_eV": {"rev-vdW-DF2": -0.01, "r²SCAN+rVV10": 0.01, "optB88-vdW": 0.01, "RPBE": -0.07, "range": "0.08 eV, of values near zero (0.02 eV without RPBE)", "signs": "too near zero to tell"}, "rates": {"about": "By transition-state theory, at kT/h over the highest in free energy of the top and the two sides, with no tunnelling, diffusion or count of equivalent paths. Where two fragments meet, a constant is per site, and is to be multiplied by both coverages. The adsorbate's atoms vibrate harmonically on a rigid slab, with imaginary modes and those under 50 cm⁻¹ raised to that, which understates the entropy of what is loosely bound.", "°C": [200, 300, 400], "forward": {"rev-vdW-DF2_zero_point_change_to_the_top_eV": -0.2, "rev-vdW-DF2_prefactor_over_the_top_at_300_°C_per_s": "1.2e+13", "log10_rate_constant_per_s": {"rev-vdW-DF2": [4.1, 5.7, 6.9], "r²SCAN+rVV10": [3.0, 4.8, 6.1], "optB88-vdW": [3.2, 5.0, 6.3], "RPBE": [2.5, 4.5, 5.8], "range": [1.6, 1.2, 1.1], "range_without_RPBE": [1.1, 0.9, 0.8]}}, "backward": {"rev-vdW-DF2_zero_point_change_to_the_top_eV": -0.05, "rev-vdW-DF2_prefactor_over_the_top_at_300_°C_per_s": "3.9e+12", "log10_rate_constant_per_s": {"rev-vdW-DF2": [1.9, 3.8, 5.2], "r²SCAN+rVV10": [1.1, 3.1, 4.6], "optB88-vdW": [1.2, 3.2, 4.7], "RPBE": [-0.2, 2.0, 3.6], "range": [2.1, 1.8, 1.6], "range_without_RPBE": [0.8, 0.7, 0.6]}}}, "in_rev-vdW-DF2": {"apart": {"CH3NCH2CHN(CH2)CH3*": "C to 1 Si; N to 1 Co; C to 1 Co; N to 1 Co and 1 Si", "CH3N(CH2)CHCHNCH3*": "C to 1 Co; N to 1 Co (×2); C to 1 Si", "H*": "H to 1 Co and 1 Si"}, "along_the_path": {"before": {"eV_against_the_top_on_the_structures_mesh": -0.9, "parting_C11–H13_Å": 1.11, "bonded": "C to 1 Co; N to 1 Co (×2); C to 1 Si"}, "top": {"eV_against_the_top_on_the_structures_mesh": 0.0, "parting_C11–H13_Å": 1.56, "bonded": "C to 1 Co; N to 1 Co (×2); C to 1 Si; H to 1 Co"}, "after": {"eV_against_the_top_on_the_structures_mesh": -0.75, "parting_C11–H13_Å": 2.87, "bonded": "C to 1 Co; N to 1 Co (×2); C to 1 Si; H to 1 Co and 1 Si"}}, "at_the_top": {"bonds_to_the_slab_Å": {"C1–Co(s)": [1.97], "N4–Co(s)": [2.02], "C9–Si(s)": [1.93], "H13–Co(s)": [1.72], "N14–Co(s)": [1.91]}, "own_bonds_Å": {"C1–N4": 1.41, "N4–C5": 1.47, "N4–C9": 1.49, "C9–C11": 1.5, "C11–N14": 1.35, "N14–C15": 1.46}, "bader_charge_e": -0.84, "bader_charges_e": {"C1": 0.22, "N4": -1.02, "C5": 0.32, "C9": -0.26, "C11": 0.44, "N14": -1.02, "C15": 0.32}, "work_function_eV": {"clean": 4.79, "with_it": 3.71}, "d_band_centre_of_the_bonded_atoms_when_clean_eV": -1.15, "largest_move_of_a_slab_atom_Å": 0.23, "wavenumbers_cm-1": "1127i 102 110 139 151 195 210 244 265 328 339 397 442 452 480 511 567 596 718 824 853 927 934 973 975 1033 1041 1052 1068 1082 1107 1116 1179 1245 1274 1323 1355 1392 1399 1420 1423 1427 1435 1439 2838 2919 2927 2937 2942 2988 3002 3031 3031 3094", "structure_Å": "C1 0.00 0.00 1.92; H2 -0.66 0.71 2.43; H3 1.07 0.17 2.07; N4 -0.45 -1.34 1.96; C5 -1.66 -1.65 2.72; H6 -2.15 -2.54 2.30; H7 -2.36 -0.80 2.66; H8 -1.40 -1.84 3.78; C9 0.49 -2.49 1.86; H10 0.14 -3.29 2.53; C11 1.94 -2.18 2.14; H12 2.17 -1.57 3.03; H13 2.14 -1.24 0.92; N14 2.81 -3.17 1.83; C15 4.03 -3.20 2.62; H16 4.58 -4.13 2.44; H17 3.81 -3.09 3.70; H18 4.70 -2.36 2.33; Co(s) -0.57 -0.53 0.11; Si(s) 0.53 -2.95 -0.02; Co(s) 2.02 -1.28 -0.80; Co(s) 2.75 -3.87 0.06"}}, "run_times": ["a search for a fragment's poses with the learned potential PET-MAD (114 atoms): 802 s on 16 vCPUs (AMD EPYC).", "a search for a step's saddles with the learned potential PET-MAD (114 atoms): 2,325 s on 16 vCPUs (AMD EPYC).", "rev-vdW-DF2 search for a saddle and its ends in our DFT code, with the learned potential PET-MAD choosing the steps (114 atoms): 973 s on 16 vCPUs (AMD EPYC).", "rev-vdW-DF2 relaxation of a slab in our DFT code (96 atoms): 26 s on 16 vCPUs (AMD EPYC).", "rev-vdW-DF2 single point on a slab in our DFT code, with a search for lower electronic states, 3 runs (96 to 114 atoms): 18 to 518 s each on 16 vCPUs (AMD EPYC).", "r²SCAN+rVV10 single point on a slab in our DFT code, with a search for lower electronic states, 2 runs (96 to 114 atoms): 173 to 266 s each on 16 vCPUs (AMD EPYC, Intel Xeon).", "optB88-vdW single point on a slab in our DFT code, with a search for lower electronic states, 2 runs (96 to 114 atoms): 42 to 55 s each on 16 vCPUs (AMD EPYC).", "RPBE single point on a slab in our DFT code, with a search for lower electronic states, 2 runs (96 to 114 atoms): 36 to 82 s each on 16 vCPUs (AMD EPYC).", "searches for saddles and their ends with a learned potential, and not DFT (114 atoms): 18 s on one shared H100.", "rev-vdW-DF2 force constants of an adsorbate by finite differences in our DFT code, 3 runs (114 atoms): 802 to 1,031 s each on 16 vCPUs (AMD EPYC)."]}